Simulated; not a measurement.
{"formula": "ErMn4Al8", "space_group": "I4/mmm", "property": "magnetic ordering temperature, exchange couplings and magnons", "method": {"name": "r²SCAN linear response, with a classical Monte Carlo", "program": "Our DFT code and UppASD 6.0.2"}, "notes": ["The spins are turned slightly, with all the electrons free to relax, and the energy is mapped on E = −Σ J e·e over pairs of unit vectors, so a positive J favours parallel spins.", "The Curie–Weiss temperature is much rougher than an ordering temperature, and can have the wrong sign where couplings compete.", "A coupling's neighbours are the number of such pairs that an atom of its first site has, on average.", "The remaining notes are on the crystal's structure and ground state.", "Er is calculated as trivalent, with its 4f electrons held in the core, so their moment and levels are left out. Its PAW file is pslibrary's, regenerated with an added f projector that was set by agreement with VASP.", "A non-collinear magnetic order, of which none was calculated, may be lower.", "r²SCAN can give a metal moments that are too large, or that the real one lacks, and can choose the wrong order."], "caution": "Some of these results are doubtful; see the notes after them.", "values": {"neel_temperature_without_4f_moments_K": 737, "mean_field_temperature_without_4f_moments_K": 988, "curie_weiss_temperature_without_4f_moments_K": -905, "model_keeps_the_order": true, "magnon_bandwidth_meV": 322, "fastest_magnon_speed_km_per_s": 120, "slowest_magnon_speed_km_per_s": 54, "mean_spins_with_what_they_induce_μB": {"Mn": 2.5}, "chief_couplings": [{"pair": "Mn–Mn", "distance_Å": 2.54, "neighbours": 2, "spins": "opposed", "J_meV": -32.2}, {"pair": "Mn–Mn", "distance_Å": 4.43, "neighbours": 4, "spins": "opposed", "J_meV": -22.1}, {"pair": "Mn–Mn", "distance_Å": 5.08, "neighbours": 2, "spins": "parallel", "J_meV": -46.6}, {"pair": "Mn–Mn", "distance_Å": 5.11, "neighbours": 4, "spins": "parallel", "J_meV": 21.6}, {"pair": "Mn–Mn", "distance_Å": 5.11, "neighbours": 4, "spins": "parallel", "J_meV": -4.6}, {"pair": "Mn–Mn", "distance_Å": 6.27, "neighbours": 2, "spins": "parallel", "J_meV": 12.7}, {"pair": "Mn–Mn", "distance_Å": 6.27, "neighbours": 2, "spins": "parallel", "J_meV": 0.5}, {"pair": "Mn–Mn", "distance_Å": 6.74, "neighbours": 8, "spins": "opposed", "J_meV": -4.9}, {"pair": "Mn–Mn", "distance_Å": 8.07, "neighbours": 4, "spins": "parallel", "J_meV": 5.8}, {"pair": "Mn–Mn", "distance_Å": 8.07, "neighbours": 4, "spins": "parallel", "J_meV": 1.3}]}, "structure": {"cell": {"a": 8.864, "c": 5.077}, "sites": [["Er", "2a", 0, 0, 0], ["Mn", "8f", 0.25, 0.25, 0.25], ["Al", "8i", 0.3414, 0, 0], ["Al", "8j", 0.2795, 0.5, 0]], "relaxed_in": "r²SCAN", "starting_structure": "a calculated one from the Materials Project"}, "ground_state": {"method": "r²SCAN", "program": "our DFT code", "energy_above_hull_meV_per_atom": 0, "magnetic_order_without_4f_moments": "antiferromagnetic"}, "notes_on_the_results": {"notes": ["With all its spins parallel, the crystal lies 26 meV per spin above this order in r²SCAN, which is far less than in the model. So its spins don't follow the model, and none of these values can be relied on.", "In this calculation it is a metal. The 4f spins of Er are left out, since those electrons are held in the core. So these results are for the other spins alone. In the real crystal the 4f spins couple to those, which can change the order, its temperature and its magnons, most where the other spins' own couplings are weak.", "All of one atom's couplings add up to: Mn +255 meV. In such a sum each counts as positive where it favours this order. The model fades them out between 12 and 24 Å, and each sum is of the faded ones, though the chief couplings are given whole. In the model, parallel spins lie 245 meV per spin above this order, with the structure held.", "In the model this order is stable against every small turn, so no spiral, canting or other order lies lower.", "Couplings that oppose this order cancel 41% of those that favour it. The Monte Carlo's figure is sensitive to errors in that share.", "The magnons are from linear spin-wave theory without anisotropy. The higher magnons would be broadened by the electrons' spin flips.", "The response is on a k-mesh of 250 points, with a smearing of 0.1 eV.", "A metal's distant couplings converge slowly. In our test on 142 metals of up to 16 atoms, by the force theorem, a k-mesh 1.5 times as fine, with the couplings faded out by 36 Å, changed the mean-field temperature by a median 1%. It changed those stiffnesses and magnon speeds that we would give as values by a median 3%, and one in ten by over 14%, and it reversed the order's stability against small turns in 9 of the metals.", "The remaining notes are on the crystal's structure and ground state.", "Against the structure on which the magnetic orders were first compared, the lowest one's relaxation strains the crystal by up to 2.4% and shifts atoms by up to 0.04 Å."]}, "run_times": {"this_property": ["Our DFT code, r²SCAN single point (26 atoms, 54 k-points, spin-polarised, light settings): 26 s on 4 vCPUs (AMD EPYC).", "Our DFT code, r²SCAN single point with exchange couplings (26 atoms, 250 k-points, spin-polarised): 4.2 min on 16 vCPUs (Intel Xeon).", "UppASD, classical Heisenberg Monte Carlo temperature scan with the model's ground state and spin waves (8 spins and 4,712 couplings per cell, supercells of some thousands of spins): 4.8 min on 4 vCPUs (Intel Xeon).", "Together these used 89 vCPU-minutes."]}}